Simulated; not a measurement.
{"formula": "LiYMg2S4", "space_group": "P2/m", "property": "effective masses", "method": {"name": "r²SCAN without spin–orbit coupling or phonons, as the bare bands' conductivity masses, averaged over each edge's carriers at 300 K", "program": "The DFT code and BoltzTraP2 26.3.1", "known_error": "In our tests against HSE06 with spin–orbit coupling, r²SCAN's mean masses were 8% off for the electrons of 12 semiconductors and 13% off for the holes of nine, which were mostly too light."}, "notes": ["A carrier's mass is the harmonic mean over directions.", "The distance to the next band is the least at one k-point, among the states within 0.1 eV of the edge.", "The remaining notes are on the crystal's structure and ground state.", "The gap in r²SCAN is typically 20 to 30% too narrow, by our tests."], "values": {"electron_mass_mₑ": 0.53, "electron_masses_by_direction_mₑ": {"along b": 0.34, "along [101]": 0.39, "along [10−1]": 5.2}, "electron_density_of_states_mass_mₑ": 0.83, "effective_density_of_conduction_states_at_300_K_per_cm3": 1.9e+19, "conduction_bottom_at": "Γ", "distance_to_the_next_conduction_band_eV": 2.01, "hole_mass_mₑ": 0.94, "hole_masses_by_direction_mₑ": {"at 8° from [101]": 0.49, "at 8° from [10−1]": 1.1, "along b": 3.3}, "hole_density_of_states_mass_mₑ": 1.2, "effective_density_of_valence_states_at_300_K_per_cm3": 3.4e+19, "valence_top_at": "Γ", "distance_to_the_next_valence_band_eV": 0.03}, "structure": {"cell": {"a": 6.446, "b": 3.806, "c": 6.502, "beta": 108.39}, "sites": [["Li", "1a", 0, 0, 0], ["Y", "1e", 0.5, 0.5, 0], ["Mg", "1f", 0, 0.5, 0.5], ["Mg", "1g", 0.5, 0, 0.5], ["S", "2m", 0.2424, 0, 0.7431], ["S", "2n", 0.2543, 0.5, 0.2662]], "relaxed_in": "r²SCAN", "starting_structure": "a calculated one from the Alexandria database"}, "ground_state": {"method": "r²SCAN", "program": "dft", "energy_above_hull_meV_per_atom": 26, "magnetic_order": "none"}, "run_times": {"this_property": ["r²SCAN single point with band energies (8 atoms, 54 k-points, bands at 100 k-points): 11 s on 4 vCPUs (Intel Xeon).", "r²SCAN single point with band energies, 4 runs (8 atoms, 54 k-points): from 5 s to 7 s (both of those: bands at 320 k-points) on 16 vCPUs (Intel Xeon), summing to 26 s.", "BoltzTraP2, band interpolation and Boltzmann transport (8 atoms, 6 bands, 624 irreducible k-points): 6 s on 4 vCPUs (AMD EPYC).", "Together these used 8.1 vCPU-minutes."]}}